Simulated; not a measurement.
{"formula": "Mg2CuSi2", "space_group": "C2/m", "property": "Bader charges", "method": {"name": "r²SCAN, with Bader's analysis of the density", "program": "our DFT code", "known_error": "In our tests on over 100 crystals, our DFT code's and VASP's mean charges of an element differed by 0.01 e in the median, and by about 0.3 e at most, in perchlorates, where our DFT code's match a calculation with all the electrons."}, "notes": ["Sites are numbered by element in the order of the structure's list, and are given only where an element's atoms differ by 0.05 e or more.", "A Bader charge is not an oxidation state: in a salt it's usually smaller, and in an alloy it also counts how the atoms share the space.", "Our own script averages the atoms' charges, and gives any maximum of the density on a bond between two like atoms of a non-metal or metalloid to those atoms.", "Electrons between the atoms, as in an electride, count as an atom's unless the density has a maximum there."], "values": {"mean_charges_e": {"Mg": 1.61, "Cu": -0.69, "Si": -1.27}, "charges_of_unlike_sites_e": {"Si1": -0.85, "Si2": -1.69}, "mean_basin_volumes_Å3": {"Mg": 6.3, "Cu": 17.6, "Si": 26.2}}, "structure": {"cell": {"a": 9.645, "b": 4.043, "c": 9.57, "beta": 117.76}, "sites": [["Mg", "4i", 0.0051, 0, 0.3257], ["Mg", "4i", 0.1912, 0, 0.1078], ["Cu", "4i", 0.2754, 0, 0.6465], ["Si", "4i", 0.3631, 0, 0.4371], ["Si", "4i", 0.482, 0, 0.115]], "relaxed_in": "r²SCAN", "starting_structure": "a calculated one from the Alexandria database"}, "ground_state": {"method": "r²SCAN", "program": "our DFT code", "energy_above_hull_meV_per_atom": 57, "magnetic_order": "none"}, "run_times": {"this_property": ["Our DFT code, r²SCAN single point with Bader charges (10 atoms, 540 k-points): 12 s on 16 vCPUs (AMD EPYC)."]}}